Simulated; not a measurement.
{"formula": "K2NaCo(CN)6", "space_group": "P2_1/c", "property": "surface energy and band edges", "of": {"face": "(0 0 1)", "termination": "N, with K at 0.26 Å and C at 1.10 Å beneath it as cut"}, "method": {"name": "r²SCAN on a slab, with HSE06 for the band edges that are marked so", "program": "dft", "known_error": "In our tests on ten faces, ionisation energies were on average 0.4 eV off in HSE06 and 0.8 in r²SCAN, and up to 1.1 and 1.7 too low (MgO), and seven faces' affinities 0.3 and 0.4 eV off on average, and up to 0.9 and 1.2; the surface energy is untested."}, "notes": ["The band edges are the crystal's own, and leave out the face's states in the gap.", "The cut isn't flat, but goes round some atoms.", "The cut breaks 15.2 K–N (2.91 to 3.51 Å), 11.4 K–C (3.21 to 3.31 Å) and 3.8 Na–N (2.50 Å) bonds per nm², for the two new faces together.", "The slab is bare and stoichiometric. A learned potential (PET-OMat) chose its cut and starting positions, from which r²SCAN relaxed it, with its middle held. A reconstruction may have been missed.", "The remaining notes are on the crystal's structure and ground state.", "The gap in r²SCAN is typically 20 to 30% too narrow, by our tests.", "r²SCAN puts the magnetic metals Cr, Fe and Co too low in energy beside many of their compounds, so this crystal's energy above the hull may be too high."], "caution": "Some of these results are doubtful; see the notes after them.", "values": {"surface_energy_J_per_m2": 0.29, "ionisation_energy_eV": 7.06, "electron_affinity_eV": 2.22, "ionisation_energy_hse06_eV": 8.17, "electron_affinity_hse06_eV": 1.31, "gap_at_face_eV": 4.59, "filled_surface_states_above_valence_top_eV": 0.26, "tensile_surface_stress_averaged_over_directions_N_per_m": 0.0, "outer_atoms_move_out_from_slab_middle_A": {"N": 0.04}}, "structure": {"cell": {"a": 6.997, "b": 7.516, "c": 12.257, "beta": 123.5}, "sites": [["K", "4e", 0.2159, 0.0819, 0.7454], ["Na", "2a", 0, 0, 0], ["Co", "2d", 0.5, 0, 0.5], ["C", "4e", 0.2429, 0.1314, 0.4616], ["C", "4e", 0.324, 0.7084, 0.9511], ["C", "4e", 0.4161, 0.0282, 0.3273], ["N", "4e", 0.0803, 0.2115, 0.4351], ["N", "4e", 0.2094, 0.6653, 0.4193], ["N", "4e", 0.3616, 0.0488, 0.2198]], "relaxed_in": "r²SCAN", "starting_structure": "a measured one from the Crystallography Open Database", "slab": {"atoms": 64, "thickness_A": 20.4, "surface_cell": {"a": 7.0, "b": 7.52, "gamma": 90.0}}}, "ground_state": {"method": "r²SCAN", "program": "dft", "energy_above_hull_meV_per_atom": 61, "magnetic_order": "none"}, "notes_on_the_results": {"notes": ["The band edges in HSE06 rest on its gap for the crystal, of 6.86 eV. If this gap lies between the filled and the empty d levels of Co, HSE06 may overstate it, since in pyrite it sets such levels over 1 eV farther apart than GW does (Zhang and Jiang, 2021, Front. Chem. 9, 747972).", "Another cut of this face gives 0.24 J/m²."]}, "run_times": {"this_property": ["The learned potential PET-OMat, first guess at the structure, which DFT may not use (32 atoms): 15 s on 4 vCPUs (AMD EPYC).", "The learned potential PET-OMat, screening and relaxations of candidate slabs, 3 runs (at most 128 atoms): from 4.5 min (1 face) to 21 min (13 faces) on 16 vCPUs (AMD EPYC), summing to 31 min.", "r²SCAN relaxation in a fixed cell, 8 runs (cell with vacuum): from 16 s (32 atoms, 9 k-points, 4 steps) to 85 s (96 atoms, 6 k-points, 11 steps) on 16 vCPUs (AMD EPYC), summing to 4.8 min.", "r²SCAN single point, 7 runs (32 atoms): from 19 s (24 k-points) to 70 s (9 k-points, cell with vacuum) on 4 vCPUs, summing to 4.2 min.", "r²SCAN single point, 7 runs (cell with vacuum): from 13 s (64 atoms, 9 k-points) to 37 s (96 atoms, 6 k-points) on 16 vCPUs (AMD EPYC), summing to 2.5 min.", "r²SCAN single point with band energies, 4 runs (cell with vacuum): from 31 s (64 atoms, 9 k-points, bands at 16 k-points) to 80 s (96 atoms, 6 k-points, bands at 14 k-points) on 16 vCPUs (AMD EPYC), summing to 3.4 min.", "r²SCAN single point with band energies, 2 runs (32 atoms, bands at 1 k-point): 12 s (12 k-points) and 14 s (18 k-points) on 4 vCPUs (Intel Xeon).", "HSE06 single point with band energies (32 atoms, 12 k-points, bands at 2 k-points): 25 s on 16 vCPUs (AMD EPYC).", "HSE06 single point, 3 runs (4 k-points, cell with vacuum): from 26 s (32 atoms) to 64 s (64 atoms) on 16 vCPUs (AMD EPYC), summing to 1.9 min.", "Together these used 12 vCPU-hours.", "These runs were for 4 cuts of its faces together."]}}